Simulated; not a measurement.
{"formula": "LaP3O9", "space_group": "Cc", "property": "spontaneous polarisation and its reversal", "method": {"name": "r²SCAN, by the Berry phase along a path from a relaxed non-polar structure, at 0 K", "program": "The DFT code, with our own scripts for that structure, the path, the branch and the barrier", "known_error": "In our tests on 22 ferroelectric phases, the polarisation at 0 K was typically 28% from the one measured at finite temperature and usually too high, by half or more in all five with barriers under 5 meV per atom. At worst it was 6.6 times the measured one in SrBi₂Ta₂O₉ and 3.5 times in Sn₂P₂S₆, or 1.9 and 2.3 times other published values, which we took up only after seeing those misses. No measurement tests the barrier or the field."}, "notes": ["The polarisation is the change from the reference, a non-polar structure halfway to the reversed crystal, on the one branch that the Berry phase follows over 7 points of a path from there to the crystal, which are interpolated and not relaxed. It is the charge that this route carries, and one that moves other atoms, or turns whole molecules, can give another size or the opposite sign.", "The components add as vectors along the cell's oblique axes, and so aren't projections.", "The reference was relaxed with its symmetry held, and is given with its own axes, origin and order of sites.", "The ideal field comes from the path's steepest slope of the energy against the polarisation, with the whole crystal turning over at once. Real crystals switch at far lower fields, by moving the walls between domains, if they don't break down first.", "References were sought only in the crystal's primitive cell. An antipolar order that needs a larger cell wasn't tried, and could lie far lower, even below the crystal.", "The remaining notes are on the crystal's structure and ground state.", "The gap in r²SCAN is typically 20 to 30% too narrow, by our tests."], "caution": "Some of these results are doubtful; see the notes after them.", "structure": {"cell": {"a": 14.829, "b": 6.913, "c": 10.387, "beta": 127.85}, "sites": [["La", "4a", 0, 0.2304, 0], ["P", "4a", 0.1585, 0.4086, 0.8389], ["P", "4a", 0.2568, 0.0953, 0.7739], ["P", "4a", 0.339, 0.3943, 0.6543], ["O", "4a", 0.0865, 0.3095, 0.8738], ["O", "4a", 0.1014, 0.4971, 0.6753], ["O", "4a", 0.1375, 0.0297, 0.645], ["O", "4a", 0.2302, 0.4242, 0.4688], ["O", "4a", 0.258, 0.2649, 0.8799], ["O", "4a", 0.3055, 0.1943, 0.6891], ["O", "4a", 0.3426, 0.0503, 0.3896], ["O", "4a", 0.3483, 0.4498, 0.2611], ["O", "4a", 0.4408, 0.3606, 0.6605]], "relaxed_in": "r²SCAN", "starting_structure": "a guess, made by putting other elements into another crystal's structure, and relaxing or resizing it with learned potentials"}, "values": {"spontaneous_polarisation_μC_per_cm2": 1.7, "switching_barrier_upper_bound_meV_per_atom": 5.6, "polar_well_depth_upper_bound_meV_per_atom": 4.5, "ideal_switching_field_upper_bound_MV_per_cm": 80.9, "its_components_along_the_axes_μC_per_cm2": {"a": 1.7, "c": 0.1}, "quanta_between_branches_μC_per_cm2": {"a": 56.5, "c": 39.6}, "shifts_along_the_polarisation_Å": {"La": 0.03, "P1": 0.0, "P2": -0.02, "P3": 0.06, "O1": 0.08, "O2": -0.14, "O3": -0.06, "O4": -0.08, "O5": 0.16, "O6": 0.42, "O7": -0.39, "O8": -0.17, "O9": 0.17}, "reference_band_gap_eV": 5.96, "reference_energy_above_the_crystal_meV_per_atom": 4.5, "reference_structure": {"space_group": "C2/c", "cell": {"a": 14.92, "b": 7.107, "c": 10.431, "beta": 127.16}, "sites": [["La", "4c", 0.25, 0.25, 0], ["P", "4e", 0, 0.4114, 0.25], ["P", "8f", 0.0887, 0.1104, 0.1586], ["O", "4a", 0, 0, 0], ["O", "8f", 0.0072, 0.275, 0.1362], ["O", "8f", 0.1068, 0.4813, 0.8551], ["O", "8f", 0.128, 0.0076, 0.8019], ["O", "8f", 0.1755, 0.1903, 0.146]]}}, "ground_state": {"method": "r²SCAN", "program": "dft", "energy_above_hull_meV_per_atom": 28, "magnetic_order": "none"}, "notes_on_the_results": {"notes": ["The shifts of the crystal's sites run from the reference to the crystal, and are measured from the mean of the O atoms. The largest shift in any direction is 0.61 Å, of O.", "The path has a hump, 56% of the way from the crystal to the reference. It may be far smaller or absent on a better path, and another route could be easier. Without the hump, the barrier would be the reference's own height.", "The path has a gap at every point that was calculated.", "The search went on to far references, which take a large shear, or a shift of over 1.2 Å for some atom or 0.56 Å as a root mean square, but any that DFT was given couldn't be relaxed, or changed too far as it relaxed.", "The remaining notes are on the crystal's structure and ground state.", "The crystal lies 28 meV per atom above another structure of this formula, a measured one (COD 1530369) in space group C222_1."]}, "run_times": {"this_property": ["r²SCAN relaxation, 5 runs (26 atoms): from 9 s (36 k-points, 2 steps) to 96 s (36 k-points, 29 steps) on 16 vCPUs (Intel Xeon), summing to 2.7 min.", "r²SCAN single point, 3 runs (26 atoms): from 9 s (96 k-points) to 37 s (128 k-points) on 16 vCPUs (Intel Xeon), summing to 63 s.", "r²SCAN single point with band energies, 2 runs (26 atoms, 24 k-points): 17 s (bands at 19 k-points) and 25 s (bands at 72 k-points) on 16 vCPUs (Intel Xeon).", "r²SCAN single point with Berry-phase polarisation, 7 runs (26 atoms, 4×4×4 k-mesh): 8 to 29 s each on 16 vCPUs, summing to 2.2 min.", "The learned potential PET-OMat, screening of polarisation-switching paths (26 atoms, 2 paths): 17 s on 4 vCPUs (Intel Xeon).", "Together these used 1.8 vCPU-hours."]}}